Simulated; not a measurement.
{"property": "XPS core-level shifts at a defect", "host": "cubic BN", "formula": "BN", "space_group": "F-43m", "defect": "a vacancy of B next to an interstitial H", "symbol": "v_B–H_i(-2)", "charge": -2, "series": ["Core-level shifts of the host's atoms around an interstitial guest next to a vacancy of B in cubic BN"], "method": "Every value is calculated by DFT, and not measured, in the plane-wave PAW program VASP 6.6.1. The cell has 216 sites, on a lattice from r²SCAN in our DFT code, with one mean-value k-point, a cutoff of 410 eV and the PAW files B_GW, H and N. The start is the lowest state of this charge in an earlier search of many sites, shapes and spins, in r²SCAN and HSE06. Its relaxation is in the meta-GGA r²SCAN, as a closed shell. That state's bonds, charges and core levels are used to choose at most three atoms, within 5.5 Å of the defect. On that structure, r²SCAN, the screened hybrid HSE06 and the GGA PBEsol give each one's binding energy as the difference of two total energies (ΔSCF), without and with a whole core hole. Its electron leaves the cell, the valence electrons relax, and the atoms and the other core electrons are held. The hole has no spin, and there is no spin–orbit coupling. Such an energy holds a constant of the PAW file, so only its shift is given, from a reference in the same supercell. Our own code aligns each cell with the perfect one by its far atoms' core levels, and takes out the potential of a charged defect's images, as Kumagai and Oba's point charges (Phys. Rev. B 89, 195205) in the crystal's calculated static permittivity. Bader charges are from critic2, with the smooth valence density summed in the whole density's basins, so they can differ from all-electron ones. The warm-ups start from neutral atoms' density, which in a charged cell draws a harmless warning from VASP's mixer (BRMIX).", "definitions": "A positive shift is to a higher binding energy. It's that between two peaks of one sample, with one Fermi level, in the limit of few defects. A defect that moves the Fermi level also moves all the peaks together, which isn't counted. A charged defect's own potential is counted, with no screening by free carriers or by a nearby defect of the other sign. The initial-state part is from the Kohn–Sham core level in the ground state, and the screening part is the rest, which is negative where the electrons screen the hole better than at the reference. The final state is the one that an SCF with a closed shell reached, and there are no satellites, widths or intensities. Few atoms lie beside a dilute defect, so a shift doesn't show that its peak could be seen. A small v is a vacancy.", "lab_check": "This method missed its lab check, whose mark was a mean miss of 25%. On 36 shifts of a host's atom with one or two known bonds changed, r²SCAN's mean miss was 0.63 eV, or 56% of the measured shifts' mean size (59% in HSE06 and 52% in PBEsol). Of the 34 that were measured at 0.3 eV or more, it gave 33 the right sign and 1 almost no shift, but it gave the smaller shift of Si–H in silicon the wrong sign. All are lines of O, C, Si, Ge or As, so no metal's line was checked, and none was measured at a lone defect in a bulk crystal. They are of the same bond at a surface, at an interface or in a film, where its strain, screening and charge differ. Our shift was too large in 13 of the 14 where our defect was charged (mostly O–H), and too small in 15 of the 22 where it was neutral. On 6 shifts between two forms of a guest, mostly in heavily doped or implanted samples, r²SCAN's mean miss was 2.55 eV (89%), with every sign right. Most of that miss is from two shifts in SiO₂ between forms of opposite charge, which it made about 2.5 times too large.", "known_error": "In our tests in r²SCAN, a cell about twice as large moved 35 shifts at 16 charged defects by a mean 0.02 eV (1.5% of their mean size) and at most 0.08, and 12 shifts at 6 neutral ones by a mean 0.04 eV (6%) and at most 0.15, at a deep defect in silicon. A cutoff of 600 eV with harder PAW files for the light elements moved 20 shifts by a mean 0.01 eV (0.7%). Like atoms' core levels in the perfect cells differ by up to 0.04 eV, and mostly by under 0.01, so a shift of under 0.1 eV means little. Searching 61 defects again, with three times the random moves, found a lower state at 7 of their 183 stable charges (4%).", "notes": ["H has no core level.", "In our test on one pair of gas molecules, the frozen core of this PAW file for B made the B 1s shift 7% larger than all-electron ΔSCF's in PySCF."], "lines": [{"line": "N 1s", "atom": "N2", "which": "an N that is bonded to H, and is on or near a site of its own, 1.1 Å from the nearest part of the defect", "neighbours_in_r²SCAN": "1 H at 1.05 Å and 3 B at 1.54 Å", "Bader_charge_in_r²SCAN_e": -2.05, "against": "the line of N in the perfect crystal", "shift_eV": {"r²SCAN": -1.27, "HSE06": -1.32, "PBEsol": -1.36}, "agreement_between_methods": "The three methods agree on the sign. They span 0.09 eV, or 7% of their mean size.", "parts_in_r²SCAN_eV": {"initial_state": -1.46, "screening": 0.19}, "alignment_and_images_included_in_r²SCAN_eV": -1.07, "reference_sites_in_r²SCAN": [{"neighbours": "4 B at 1.56 Å", "Bader_charge_e": -2.19}]}, {"line": "N 1s", "atom": "N5", "which": "of the N at and around the defect, the one with the largest initial-state shift, which is on or near a site of its own, 1.7 Å from the nearest part of the defect", "neighbours_in_r²SCAN": "3 B at 1.47 to 1.48 Å", "Bader_charge_in_r²SCAN_e": -2.2, "against": "the line of N in the perfect crystal", "shift_eV": {"r²SCAN": -3.45, "HSE06": -3.54, "PBEsol": -3.42}, "agreement_between_methods": "The three methods agree on the sign. They span 0.12 eV, or 3% of their mean size.", "parts_in_r²SCAN_eV": {"initial_state": -3.61, "screening": 0.16}, "alignment_and_images_included_in_r²SCAN_eV": -1.06, "reference_sites_in_r²SCAN": [{"neighbours": "4 B at 1.56 Å", "Bader_charge_e": -2.19}]}, {"line": "B 1s", "atom": "B11", "which": "of the B at and around the defect, the one with the largest initial-state shift, which is on or near a site of its own, 2.5 Å from the nearest part of the defect", "neighbours_in_r²SCAN": "4 N at 1.48 to 1.61 Å", "Bader_charge_in_r²SCAN_e": 2.2, "against": "the line of B in the perfect crystal", "shift_eV": {"r²SCAN": -1.71, "HSE06": -1.72, "PBEsol": -1.7}, "agreement_between_methods": "The three methods agree on the sign. They span 0.02 eV, or 1% of their mean size.", "parts_in_r²SCAN_eV": {"initial_state": -1.73, "screening": 0.02}, "alignment_and_images_included_in_r²SCAN_eV": -1.04, "reference_sites_in_r²SCAN": [{"neighbours": "4 N at 1.56 Å", "Bader_charge_e": 2.19}]}], "structure_in_r²SCAN": {"shape": "One H lies between the sites, with 1 N at 1.05 Å. A 4-fold site of B is empty, 0.60 Å from the H.", "largest_force_eV_per_Å": 0.03, "nearest_and_most_shifted_atoms": {"columns": "atom, x, y and z (Å from the defect's middle), Bader charge (e), and initial-state shift (eV; B 1s and N 1s) from its own site in the perfect crystal, or for one of the defect's own atoms from its reference", "rows": ["H1 0.172 0.172 0.172 +0.56 –", "N2 0.780 0.780 0.780 -2.05 -1.46", "N3 -1.141 -1.141 0.809 -2.20 -3.60", "N4 -1.141 0.809 -1.140 -2.20 -3.61", "N5 0.810 -1.141 -1.140 -2.20 -3.61", "B6 1.635 1.635 -0.170 +2.20 -1.17", "B7 -0.169 1.635 1.635 +2.20 -1.17", "B8 1.635 -0.170 1.635 +2.20 -1.17", "B9 -1.942 -1.942 -0.138 +2.20 -1.72", "B10 -1.942 -0.138 -1.942 +2.20 -1.73", "B11 -0.138 -1.942 -1.942 +2.20 -1.73", "B12 -1.954 -0.208 1.606 +2.20 -1.68", "B13 -0.208 -1.955 1.606 +2.20 -1.68", "B14 -0.208 1.606 -1.954 +2.20 -1.69", "B15 1.606 -0.209 -1.954 +2.20 -1.69", "B16 -1.954 1.606 -0.208 +2.20 -1.69"]}, "primitive_cell_Å": ["1.8049 -1.8049 0.0000", "-1.8049 0.0000 -1.8049", "1.8049 1.8049 0.0000"], "supercell_matrix": [[-3, 0, 3], [-3, 0, -3], [-3, -6, -3]], "nearest_image_Å": 10.8}, "run_times": ["r²SCAN relaxation in VASP, with core levels and a triplet's single point (216 atoms): 402 s on 16 vCPUs (AMD EPYC).", "r²SCAN relaxation of the perfect cell in VASP, with core levels (216 atoms): 154 s on 16 vCPUs (AMD EPYC).", "r²SCAN single point in VASP, and its Bader charges in critic2, 2 runs (216 atoms): 168 to 172 s each on 16 vCPUs (AMD EPYC).", "r²SCAN single points without a core hole and with each, in VASP, from a semilocal warm-up, 3 runs (216 atoms): 161 to 410 s each on 16 vCPUs (AMD EPYC).", "HSE06 single point without a core hole, in VASP, from a semilocal warm-up, 2 runs (216 atoms): 315 to 555 s each on 16 vCPUs (AMD EPYC, Intel Xeon).", "HSE06 single point with a core hole, in VASP, from a semilocal warm-up, 5 runs (216 atoms): 319 to 511 s each on 16 vCPUs (AMD EPYC, Intel Xeon).", "PBEsol single points without a core hole and with each, in VASP, from a semilocal warm-up, 3 runs (216 atoms): 101 to 261 s each on 16 vCPUs (AMD EPYC).", "PBEsol single point without a core hole, in VASP, from a semilocal warm-up (216 atoms): 150 s on 16 vCPUs (AMD EPYC)."]}